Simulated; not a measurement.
{"formula": "CsSnI3", "space_group": "Pnma", "property": "the gap and the moments in a hybrid functional", "method": {"name": "a hybrid functional, starting from the crystal as relaxed in r²SCAN+rVV10", "program": "dft", "settings": {"hybrid": "r2SCANh"}, "run_in": "r²SCANh", "as_run": ["The DFT code calculated the crystal as relaxed in r²SCAN+rVV10, with no atom moved, in r²SCANh, which has 10% exact exchange at every range, with the rest of exchange and correlation from r²SCAN."], "in_general": "Bands and any moments are made self-consistent in the hybrid from the ground state's magnetic order, with atoms held and without spin–orbit coupling. The less a crystal screens, the more exact exchange it needs. In our tests against 125 nonmagnetic solids' measured gaps, HSE06 was mostly nearer where PBE0 gave under 5 eV, which averaged 0.5 too wide. PBE0 was nearer above. Beyond 6.5 eV both fell short. The DFT code gives the levels and the moments, and our own scripts find the band edges among them.", "caveats": ["Spin–orbit coupling, which is left out, may narrow this gap. In our tests on 207 iodides, pooled over methods from PBE and r²SCAN to hybrids and G₀W₀, it took 0.2 eV off the gap in the median, and up to 0.5.", "Two forms have this group. This is the black perovskite, and the yellow form is calculated apart."]}, "notes": ["The DFT code calculated the crystal as relaxed in r²SCAN+rVV10, with no atom moved, in r²SCANh, which has 10% exact exchange at every range, with the rest of exchange and correlation from r²SCAN."], "structure": {"cell": {"a": 8.816, "b": 12.326, "c": 8.381}, "sites": [["Cs", "4c", 0.07, 0.25, 0.526], ["Sn", "4a", 0, 0, 0], ["I", "4c", 0.0018, 0.25, 0.0623], ["I", "8d", 0.1992, 0.5311, 0.3055]], "relaxed_in": "r²SCAN+rVV10", "starting_structure": "a calculated one from the Materials Project"}, "values": {"band_gap_by_r²SCANh_in_eV": 1.18}, "notes_on_the_results": {"notes": ["Band gap (r²SCANh): 1.18 eV, direct, at Γ. Spin–orbit coupling, which is left out, may narrow this gap. In our tests on 207 iodides, pooled over methods from PBE and r²SCAN to hybrids and G₀W₀, it took 0.2 eV off the gap in the median, and up to 0.5. r²SCAN+rVV10's own gap is 0.81 eV, and direct."]}, "run_times": {"this_calculation": ["r²SCANh single point (20 atoms, 12 k-points): 21 s on 32 vCPUs (AMD EPYC).", "r²SCANh single point with band energies (20 atoms, 12 k-points, bands at 4 k-points): 33 s on 32 vCPUs (AMD EPYC).", "Together these used 29 vCPU-minutes."]}}